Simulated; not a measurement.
{"formula": "LiMnF4", "space_group": "P2_1/c", "property": "phonon spectrum", "method": {"name": "harmonic phonons by finite displacements in r²SCAN+U", "program": "The DFT code for the forces and phonopy 4.13 for the interpolation, with our own scripts for the force constants and sums", "known_error": "In our tests of r²SCAN on magnetic insulators, mostly with a U, the highest optical frequency at Γ, without any longitudinal shift, was typically 1% from the measured one and at worst 35% (17 crystals), and the entropy, which lacks the spins' part, up to 22% too low (4)."}, "notes": ["The force constants are from frozen waves at 8 distinct wavevectors, on a superlattice that is at least 9 Å across.", "The LO–TO splitting is from Born charges and ε∞ found by perturbation theory with PBEsol+U, on the crystal as relaxed in PBEsol+U, with a U of 3.9 eV on Mn, so the longitudinal modes and the highest frequency are less sure than the rest.", "The optical frequencies at Γ are without the shift of the longitudinal modes.", "On a superlattice under 10 Å across the displacements may be off by 5% or more, since it has few of the long waves on which they rest.", "The sums over the modes are given whether or not the crystal survives to each temperature, and leave out anharmonicity, thermal expansion and the spins' part.", "An instability between the calculated wavevectors could be missed, as could a weak one to a uniform strain.", "The Debye temperature is that of a Debye spectrum with the same mean frequency, and can lie far from the usual one, which rests on the sound waves.", "The dispersion's lines are in the reciprocal axes of the conventional cell, and run from Γ up to the wave that doubles the primitive cell. A point with * is interpolated, which is least sure for the lowest branches, and can make a real mode imaginary. At ζ = 0 the longitudinal modes have their shift for that direction. On a superlattice under 10 Å across, a low mode with * can be off by half or more, as one was in our test of HfVGe.", "Wavevectors q are in the reciprocal axes of the conventional cell.", "The remaining notes are on the crystal's structure and ground state.", "In our tests on five chlorides and bromides, the gap in r²SCAN with a U was up to 1.5 eV too narrow. We have tested no fluoride, whose gap may be several eV too narrow.", "r²SCAN+U can choose the wrong magnetic order, or give one to a crystal that really has none."], "caution": "The crystal's structure or ground state is in some doubt; see the notes after the results.", "values": {"has_imaginary_modes": false, "highest_frequency_cm-1": 694, "optical_frequencies_at_gamma_cm-1": [62, 116, 150, 157, 168, 193, 196, 209, 214, 220, 221, 223, 244, 253, 260, 271, 281, 282, 301, 309, 318, 319, 326, 388, 411, 415, 422, 536, 555, 556, 567, 612, 624], "highest_longitudinal_frequency_at_gamma_cm-1": 694, "frequencies_at_zone_boundary_cm-1": {"q = (1/2, 0, 0)": [68, 80, 96, 132, 137, 142, 147, 159, 211, 212, 212, 213, 220, 232, 236, 240, 245, 276, 279, 282, 292, 293, 296, 301, 322, 332, 388, 403, 455, 473, 549, 554, 562, 583, 587, 685], "q = (0, 0, 1/2)": [85, 85, 103, 103, 120, 120, 158, 158, 196, 196, 218, 218, 230, 230, 238, 238, 257, 257, 288, 288, 290, 290, 307, 307, 352, 352, 409, 409, 427, 427, 522, 522, 595, 595, 633, 633], "q = (0, 1/2, 0)": [92, 92, 106, 106, 121, 121, 158, 158, 191, 191, 203, 203, 212, 212, 251, 251, 259, 259, 292, 292, 295, 295, 311, 311, 329, 329, 422, 422, 431, 431, 524, 524, 586, 586, 644, 644], "q = (1/2, 1/2, 1/2)": [94, 94, 117, 117, 148, 148, 158, 158, 180, 180, 198, 198, 217, 217, 228, 228, 241, 241, 264, 264, 300, 300, 303, 303, 348, 348, 419, 419, 455, 455, 549, 549, 561, 561, 630, 630], "q = (0, 1/2, 1/2)": [95, 95, 110, 110, 125, 125, 170, 170, 182, 182, 211, 211, 211, 211, 233, 233, 264, 264, 283, 283, 306, 306, 328, 328, 331, 331, 397, 397, 460, 460, 553, 553, 559, 559, 622, 622], "q = (1/2, 0, 1/2)": [103, 103, 106, 106, 152, 152, 162, 162, 201, 201, 203, 203, 235, 235, 238, 238, 246, 246, 284, 284, 291, 291, 307, 307, 318, 318, 420, 420, 440, 440, 517, 517, 593, 593, 648, 648], "q = (1/2, 1/2, 0)": [115, 115, 123, 123, 146, 146, 157, 157, 176, 176, 200, 200, 211, 211, 245, 245, 258, 258, 278, 278, 285, 285, 312, 312, 330, 330, 410, 410, 464, 464, 512, 512, 598, 598, 625, 625]}, "dispersion_cm-1": {"(ζ, 0, 0)": {"ζ = 0": [0, 0, 0, 62, 116, 150, 157, 168, 193, 196, 209, 220, 221, 223, 225, 244, 253, 260, 271, 281, 283, 301, 310, 318, 326, 348, 388, 411, 422, 491, 536, 556, 560, 567, 624, 694], "ζ = 1/4*": [45, 51, 80, 89, 132, 147, 154, 160, 201, 202, 212, 219, 219, 229, 231, 244, 255, 256, 269, 285, 294, 297, 303, 307, 329, 335, 397, 400, 444, 468, 551, 555, 567, 567, 607, 690], "ζ = 1/2": [68, 80, 96, 132, 137, 142, 147, 159, 211, 212, 212, 213, 220, 232, 236, 240, 245, 276, 279, 282, 292, 293, 296, 301, 322, 332, 388, 403, 455, 473, 549, 554, 562, 583, 587, 685]}, "(0, ζ, 0)": {"ζ = 0": [0, 0, 0, 62, 116, 150, 157, 168, 194, 196, 209, 214, 221, 222, 241, 244, 253, 271, 272, 281, 301, 309, 318, 319, 326, 331, 388, 415, 422, 456, 536, 555, 567, 592, 612, 670], "ζ = 1/4*": [53, 70, 81, 91, 116, 124, 158, 166, 180, 200, 203, 215, 219, 232, 242, 245, 253, 270, 270, 282, 303, 305, 309, 318, 329, 329, 406, 415, 429, 444, 531, 536, 581, 589, 621, 663], "ζ = 1/2": [92, 92, 106, 106, 121, 121, 158, 158, 191, 191, 203, 203, 212, 212, 251, 251, 259, 259, 292, 292, 295, 295, 311, 311, 329, 329, 422, 422, 431, 431, 524, 524, 586, 586, 644, 644]}, "(0, 0, ζ)": {"ζ = 0": [0, 0, 0, 62, 116, 150, 157, 168, 193, 196, 209, 215, 220, 223, 224, 244, 260, 271, 281, 282, 283, 301, 309, 318, 326, 388, 404, 411, 422, 436, 536, 556, 567, 586, 624, 645], "ζ = 1/4*": [46, 60, 78, 88, 109, 137, 148, 178, 189, 201, 211, 220, 221, 230, 232, 245, 255, 259, 279, 283, 290, 302, 304, 319, 325, 388, 396, 413, 422, 434, 528, 536, 586, 591, 626, 641], "ζ = 1/2": [85, 85, 103, 103, 120, 120, 158, 158, 196, 196, 218, 218, 230, 230, 238, 238, 257, 257, 288, 288, 290, 290, 307, 307, 352, 352, 409, 409, 427, 427, 522, 522, 595, 595, 633, 633]}}, "density_of_states": {"bin_width_cm-1": 40, "percent_of_modes": [0, 2, 9, 8, 8, 14, 11, 13, 5, 1, 7, 4, 1, 4, 5, 4, 2, 0]}, "mean_frequency_cm-1": 301, "mean_frequency_by_element_cm-1": {"Li": 312, "Mn": 303, "F": 299}, "debye_temperature_of_the_mean_frequency_K": 578, "widest_gap_cm-1": 15, "branch_groups": [{"branches": 30, "range_cm-1": [0, 491], "kinetic_energy_percent": {"F": 66, "Li": 19, "Mn": 15}}, {"branches": 6, "range_cm-1": [506, 694], "kinetic_energy_percent": {"F": 71, "Mn": 26}}], "zero_point_energy_meV_per_atom": 56.1, "vibrational_free_energy_meV_per_atom": {"50 K": 56, "100 K": 54, "200 K": 44, "298 K": 26, "600 K": -69, "1000 K": -251}, "vibrational_entropy_J_per_K_mol_atoms": {"50 K": 1.1, "100 K": 5.1, "200 K": 14.2, "298 K": 21.7, "600 K": 37.4, "1000 K": 49.7}, "isochoric_heat_capacity_J_per_K_mol_atoms": {"50 K": 2.9, "100 K": 9.1, "200 K": 17.0, "298 K": 20.5, "600 K": 23.6, "1000 K": 24.5}, "isochoric_specific_heat_at_298_K_J_per_g_K": 0.893, "mean_on_site_force_constant_N_per_m": {"Li": 44, "Mn": 421, "F": 128}, "rms_displacement_along_one_axis_at_298_K_Å": {"Li": 0.135, "Mn": 0.081, "F": 0.11}, "rms_displacement_along_one_axis_at_0_K_Å": {"Li": 0.094, "Mn": 0.041, "F": 0.064}, "rms_displacement_by_axis_at_298_K_Å": {"Li": {"a": 0.128, "b": 0.144, "c": 0.143}, "Mn": {"a": 0.085, "b": 0.08, "c": 0.078}, "F": {"a": 0.11, "b": 0.114, "c": 0.112}}}, "structure": {"cell": {"a": 5.401, "b": 4.626, "c": 5.716, "beta": 113.51}, "sites": [["Li", "2a", 0, 0, 0], ["Mn", "2d", 0.5, 0, 0.5], ["F", "4e", 0.1735, 0.1852, 0.3575], ["F", "4e", 0.3483, 0.7163, 0.6377]], "relaxed_in": "r²SCAN+U (U = 1.7 eV on Mn)", "starting_structure": "a calculated one from the Open Quantum Materials Database"}, "ground_state": {"method": "r²SCAN+U", "program": "dft", "energy_above_hull_meV_per_atom": 0, "magnetic_order": "ferromagnetic", "kind_of_order_is_decided_in_this_method": false}, "notes_on_the_results": {"notes": ["The zone's boundary is listed only where a wave doubles the cell. The softest mode there has 53% of its kinetic energy on F and 47% on Mn, and moves the atoms mostly along c.", "The forces are those of its calculated ferromagnetic order at 0 K.", "The remaining notes are on the crystal's structure and ground state.", "The magnetic order is undecided, since the lowest states are too close to rank with confidence.", "The gap depends on the order: in r²SCAN+U and on the same k-points, another state, with opposed spins and no net moment, has a gap that is 0.14 eV wider."]}, "run_times": {"this_property": ["r²SCAN+U single point, 91 runs (spin-polarised): from 10 s (12 atoms, 192 k-points) to 41 s (24 atoms, 96 k-points) on 16 vCPUs (AMD EPYC), summing to 38 min.", "PBEsol+U single point, 5 runs (12 atoms, spin-polarised): from 5 s (36 k-points, light settings) to 19 s (294 k-points) on 4 vCPUs (AMD EPYC), summing to 48 s.", "PBEsol+U search for the lowest filling of the orbitals, 2 runs (12 atoms, 24 k-points, spin-polarised, light settings): 4 to 5 s each on 4 vCPUs (AMD EPYC).", "PBEsol+U relaxation (12 atoms, 72 k-points, spin-polarised, 6 steps): 14 s on 4 vCPUs (AMD EPYC).", "PBEsol+U single point with band energies, 2 runs (12 atoms, 294 k-points, spin-polarised): 9 s (bands at 26 k-points) and 15 s (bands at 153 k-points) on 16 vCPUs (AMD EPYC).", "PBEsol+U DFPT permittivity and Born charges with their ground state (12 atoms, 120 k-points, further k-points of its own for the field's response, spin-polarised): 18 s on 16 vCPUs (AMD EPYC).", "phonopy, phonon spectrum and thermal properties from given force constants (12 atoms): 10 s on 4 vCPUs (Intel Xeon).", "phonopy, phonon density of states from given force constants (12 atoms): 4 s on 4 vCPUs (Intel Xeon).", "phonopy, phonon dispersion from given force constants (12 atoms): 2 s on 4 vCPUs (Intel Xeon).", "Together these used 11 vCPU-hours."]}}